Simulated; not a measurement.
{"formula": "LaZrNbN3", "space_group": "P2_1/m", "property": "plasma frequency and Fermi velocity", "method": {"name": "r²SCAN", "program": "The DFT code and BoltzTraP2 26.3.1", "known_error": "In our tests on 28 metals, its plasma frequencies missed the measured ones by 13% in the median and were mostly too high, most of all in the magnets Fe and FeSn, at 1.7 and 2.6 times the measured."}, "notes": ["BoltzTraP2 interpolated the bands from 358 irreducible k-points. The sums over the Fermi surface are at 300 K, without spin–orbit coupling. The plasma frequency is Drude's, unscreened. All electrons are taken to have one mean free path λ, which isn't calculated. Correlations that make electrons heavier are left out."], "structure": {"cell": {"a": 5.788, "b": 3.328, "c": 8.59, "beta": 103.38}, "sites": [["La", "2e", 0.1444, 0.25, 0.1915], ["Zr", "2e", 0.732, 0.25, 0.4504], ["Nb", "2e", 0.3798, 0.25, 0.8637], ["N", "2e", 0.0665, 0.25, 0.6536], ["N", "2e", 0.5334, 0.25, 0.6505], ["N", "2e", 0.7363, 0.25, 0.0152]], "relaxed_in": "r²SCAN", "starting_structure": "a calculated one from the Alexandria database"}, "values": {"plasma_frequency_eV": 2.63, "rms_fermi_velocity_1e5_m_per_s": 3.37, "resistivity_times_mean_free_path_1e-16_ohm_m2": 24.9, "lowest_plasma_frequency_eV": 1.78, "highest_plasma_frequency_eV": 3.35, "resistivity_times_mean_free_path_along_best_axis_1e-16_ohm_m2": 15.3, "resistivity_times_mean_free_path_along_worst_axis_1e-16_ohm_m2": 52.9}, "ground_state": {"method": "r²SCAN", "program": "dft", "energy_above_hull_meV_per_atom": 18, "magnetic_order": "none"}, "notes_on_the_results": {"notes": ["The plasma frequency is 3.35 eV along b, 2.52 at 13° from [10−1] and 1.78 at 10° from [101], with a root mean square of 2.63. On their own k-mesh, these sums have 0.31 states per eV and atom at the Fermi level.", "The resistivity times λ is 15.3 × 10⁻¹⁶ Ω m² along b, 27.5 at 16° from [10−1] and 52.9 at 7° from [101], with a harmonic mean of 24.9."]}, "run_times": {"this_property": ["r²SCAN single point with band energies, 3 runs (12 atoms, 294 k-points): from 9 s (bands at 130 k-points) to 20 s (bands at 320 k-points) on 16 vCPUs (AMD EPYC), summing to 48 s.", "BoltzTraP2, band interpolation and Boltzmann transport, 2 runs (12 atoms, 5 bands): 4 s (130 irreducible k-points) and 5 s (358 irreducible k-points) on 4 vCPUs (AMD EPYC).", "Together these used 13 vCPU-minutes."]}}